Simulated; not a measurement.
{"material": "amorphous Hf₆₅Si₃₅ oxynitride with 50% N", "nominal_atomic_percent": {"Hf": 25.0, "N": 30.77, "O": 30.77, "Si": 13.46}, "how_its_cells_were_made": "The learned potential PET-MAD-S 1.6 cooled 6 melts of about 104 atoms (starting temperature 4300 to 4500 K) at 96 to 98 K/ps, with its pressure corrected to DFT's, to 45% of their starting temperature, and then to 300 K in a few ps. VASP, in r²SCAN+rVV10 without spin, then relaxed each glass's atoms and volume at 0 K. Springs kept the hot anions from pairing. So fast a quench leaves more disorder than a real glass has, and the composition may really crystallise or unmix.", "cell": "Number 2 of 6. One cell's values scatter about the glass's.", "atoms_in_the_cell": {"Hf": 26, "N": 32, "O": 32, "Si": 14}, "structure": {"method": "A learned potential's quench, last relaxed in r²SCAN+rVV10 by our DFT code.", "cubic_cell_side_angstrom": 10.831, "positions_angstrom": {"Hf": [[6.18, 2.57, 6.54], [2.55, 2.15, 10.13], [3.78, 3.52, 1.97], [2.25, 8.15, 10.56], [10.04, 7.39, 1.27], [4.49, 0.3, 1.37], [8.21, 1.42, 1.1], [7.87, 8.17, 6.25], [6.9, 6.93, 3.3], [5.04, 8.08, 8.55], [8.83, 4.9, 6.39], [7.42, 9.2, 0.49], [0.66, 8.23, 4.23], [4.46, 5.02, 9.19], [8.6, 9.71, 3.41], [2.19, 0.05, 5.19], [2.07, 2.56, 6.93], [7.82, 6.22, 9.3], [10.02, 10.63, 6.22], [0.55, 10.45, 1.32], [4.23, 5.16, 5.83], [9.67, 8.86, 9.18], [2.22, 8.16, 7.19], [5.0, 8.7, 5.0], [7.05, 3.56, 3.7], [10.38, 2.21, 4.14]], "N": [[7.2, 1.71, 8.17], [8.11, 8.01, 2.12], [8.89, 7.3, 7.84], [3.17, 9.22, 8.8], [9.32, 0.53, 4.43], [1.72, 3.68, 0.8], [8.78, 7.5, 10.52], [7.31, 2.93, 10.74], [3.85, 6.74, 10.14], [5.14, 7.04, 2.0], [1.01, 0.85, 10.52], [3.27, 1.32, 7.99], [10.36, 4.52, 4.8], [6.61, 0.14, 1.39], [4.94, 6.69, 4.55], [5.96, 8.23, 10.37], [2.74, 7.86, 3.5], [8.06, 5.2, 3.29], [1.51, 10.23, 3.43], [10.17, 5.06, 1.63], [7.86, 3.32, 5.71], [2.99, 9.5, 1.16], [0.29, 8.86, 10.78], [4.24, 10.33, 3.59], [2.83, 1.61, 1.53], [8.05, 10.11, 9.59], [2.38, 4.35, 5.81], [0.7, 1.41, 5.81], [4.42, 3.54, 10.75], [10.47, 10.66, 8.24], [6.91, 8.83, 4.34], [6.23, 5.51, 10.66]], "O": [[8.0, 10.2, 6.96], [3.28, 5.18, 2.97], [3.43, 9.49, 6.12], [8.38, 2.41, 2.81], [0.09, 5.01, 9.9], [5.34, 3.77, 4.88], [9.53, 8.81, 5.12], [0.84, 2.43, 8.54], [1.29, 7.0, 8.64], [5.93, 1.03, 5.27], [10.48, 8.94, 2.6], [0.19, 4.96, 7.25], [5.93, 8.41, 6.75], [1.14, 6.79, 5.69], [7.73, 6.3, 5.55], [3.43, 1.64, 5.14], [9.23, 10.53, 1.32], [0.92, 9.38, 6.03], [9.42, 1.94, 9.8], [4.12, 0.6, 10.25], [2.43, 4.48, 8.72], [10.75, 1.6, 2.03], [6.01, 6.27, 8.27], [3.68, 6.8, 7.19], [4.98, 1.92, 2.91], [8.33, 4.25, 8.49], [10.4, 6.74, 3.46], [1.41, 2.9, 3.44], [5.56, 10.35, 8.34], [5.84, 4.03, 2.03], [4.92, 3.99, 7.41], [1.32, 6.53, 0.76]], "Si": [[8.07, 2.74, 9.23], [10.82, 1.15, 9.22], [3.92, 6.65, 3.14], [1.35, 2.41, 1.9], [9.76, 5.26, 3.25], [1.03, 5.36, 8.65], [4.68, 1.06, 4.25], [0.67, 5.01, 0.64], [5.26, 6.89, 0.33], [2.91, 9.41, 2.85], [7.23, 10.83, 8.32], [6.07, 3.94, 0.41], [3.97, 10.81, 8.73], [0.92, 5.15, 5.68]]}}, "density": {"method": "The volume that VASP's r²SCAN+rVV10 gave after the learned potential's quench.", "known_error": "It was 4% from the measured density (root mean square) in 45 oxide glasses and dense films.", "g_per_cm3": 7.83}, "thermal_conductivity": {"method": "Calculated by the harmonic theory of Allen and Feldman, in r²SCAN+rVV10 without spin, by our plane-wave PAW DFT code. That relaxed the cell's atoms again at its volume, to 0.003 eV/Å, and found its force constants by perturbation theory, at 500 eV and Γ. They were interpolated to 4×4×4 wavevectors, with the long-ranged forces of the Born charges. A mode's diffusivity sums its couplings to the others by the heat flux, and we gave that sum's delta function a Gaussian's standard deviation of 1.3 meV, which is four spacings of the lower half of the modes. The modes have Bose–Einstein statistics, and the structure is frozen at every temperature. Anharmonicity, the long free paths of sound waves, any electrons' heat and a film's interfaces are left out.", "known_error": "It usually reads low, and it failed its check on films. For about 55 bulk oxide glasses at room temperature, it gave a median 0.8 of the measured value, and 0.65 to 1.1 for eight in ten. About a quarter of those were measured as diffusivities, which we multiplied by our own heat capacities. For 19 oxide and nitride films the median was 0.8 too, but that range was 0.5 to 1.6, and it predicted the changes between one laboratory's films no better than assuming none. In–Zn and In–Ga–Zn oxides read 0.45 to 0.75, and no oxide of Hf or Zr could be checked. Other temperatures are nearly unchecked, and the cold values can be much lower still, as Si₃N₄'s was at 100 K.", "at_300_k_w_per_m_k": 0.695, "along_x_y_and_z_at_300_k_w_per_m_k": [0.668, 0.645, 0.771], "by_temperature_w_per_m_k": {"100 K": 0.328, "150 K": 0.453, "200 K": 0.555, "250 K": 0.635, "300 K": 0.695, "400 K": 0.774, "500 K": 0.822, "600 K": 0.851}}, "dielectric_response": {"method": "Perturbation theory in r²SCAN+rVV10 by our DFT code, on a shifted 2×2×2 mesh, with the ions' part from the harmonic modes at Γ. One soft mode can dominate that part in a cell.", "known_error": "These weren't themselves checked against measurements. In 356 oxide cells both constants were a median 2% above those of a method in VASP, whose static constant erred by about 25% against measured oxides. That one was 1.6 to 1.8 times too high for five of nine films with much La or Zr, and only 0.4 to 0.6 of the four highest measured constants, those of Nb₂O₅, SrTa₂O₆, LaLuO₃ and a bismuth borate.", "electronic_dielectric_constant": 5.06, "static_dielectric_constant": 18.8, "mean_born_charges_e": {"Hf": 4.76, "N": -2.95, "O": -2.41, "Si": 3.41}}, "run_times": ["r²SCAN+rVV10 relaxation, perturbation theory with a field and Allen–Feldman sums in our DFT code (104 atoms): 1,041 s on 16 vCPUs (AMD EPYC)."]}